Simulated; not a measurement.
{"property": "adsorption energy", "adsorbate": "WCl5", "adsorbate_name": "tungsten pentachloride", "adsorbate_formula": "Cl5W", "surface": "bare Rh(111)", "series": ["Adsorption of compounds of W on bare Rh(111), changing the ligands", "Adsorption of the compounds MCl5 on bare Rh(111), changing the central atom M", "Adsorption of WCl5 on the close-packed faces of bare metals, changing the metal"], "definition": "The energy of the slab with one adsorbate, less those of the relaxed clean slab and the free adsorbate, so that a negative one means binding. It has no zero-point, thermal or spin–orbit term.", "method": "Plane-wave PAW DFT, with a dipole correction and Gaussian smearing of 0.2 eV, extrapolated to none. r²SCAN+rVV10 relaxed the slabs at a cutoff of 570 eV with a shifted 2×2 mesh, and their energies are single points with a Γ-centred 3×3 mesh. rev-vdW-DF2 and vdW-DF2 each relaxed the lowest structure and its references again, with no search of its own (so a looser form may be lower in it) and with the slab scaled to its own lattice, at 510 eV (570 for vdW-DF2). The free adsorbate is in a box, at Γ with 0.01 eV of smearing. The DFT code's cutoffs are the middle of a smooth edge, and its single points have its search for lower electronic states. Its runs with the adsorbate are spin-polarised, with a free moment.", "slab": "The slab was cut from the bulk crystal, with 4 atomic layers. The lowest 2 are held at the bulk's places. Its cell has 64 Rh, and one adsorbate on one side, which is 1.01 per nm².", "search": "The learned potential PET-MAD with D3 and another learned potential proposed poses from 208 starts and 48 further moves. DFT took a few steps in 13 trials, and went on to relax 7. The search was for the whole molecule, and didn't look for its reactions, whose products may lie much lower. Starts were put in contact, so a barrier may lie between the gas and a structure here.", "known_errors": "Against 16 measured energies of NH₃ and small organic molecules on Cu, Ag, Au and Pt, r²SCAN+rVV10 failed our check. It missed them by 0.22 eV on average (31% of their mean), always binding too strongly, and changes between like cases by 0.22 eV (42%). The other methods' errors in the energies were 11% in rev-vdW-DF2, 34% in vdW-DF2 and 55% in RPBE (4 cases). None of those adsorbates had Cl or W. Against the RPA on its own structures, on Cu, Ru, Mo and TiN, r²SCAN+rVV10 bound molecules more strongly by 0.42 eV on average (44%, in 38 cases), and atoms and radicals by 0.45 eV (12%, in 17). rev-vdW-DF2 did so by 21% and 13%. In 70 random cases, two searches that were at least as thorough as this one differed by over 0.05 eV in five (by up to 1.2 eV, or about 50%), and in a sixth only one of them found a minimum with the molecule whole. So a lower structure is missed in a few per cent or more. In 25 cases, 1.3 to 2 times the area moved the energy by 0.02 eV on average (1%), and 0.19 at most. On ten metallic faces two more held layers moved CO's and O's energies by 0.06 eV on average (2%), and by 0.13 at most.", "notes": ["Relaxed again without the adsorbate, the slab ended magnetic, and 0.16 eV below its first state in r²SCAN+rVV10, and the energies count from that lower one."], "adsorption_energy_eV": {"r²SCAN+rVV10": -4.59, "rev-vdW-DF2": -4.02, "vdW-DF2": -2.5}, "agreement": "The 3 functionals agree on the sign. They span 2.09 eV, or 46% of r²SCAN+rVV10's value.", "lower_product_from_another_start": {"about": "So in r²SCAN+rVV10 the whole adsorbate is at best metastable. The barrier to this wasn't calculated and may be high, and other products may lie lower.", "binding": "It is split into Cl4W (bonded to the surface's Rh) and Cl (bonded to the surface's Rh). Within the adsorbate 1 W–Cl bond opened.", "energy_from_the_same_zero_eV": {"r²SCAN+rVV10": -4.91, "rev-vdW-DF2": -4.45, "vdW-DF2": -2.98}}, "log10_of_the_desorption_rate_per_s": {"about": "Only an estimate, which takes the binding energy for the barrier. Its prefactor of 1e16 per second is assumed, and could be off by two or three powers of ten. Each 0.1 eV of error in the energy is about another, and r²SCAN+rVV10 mostly binds too strongly, so the true rate is probably higher, and may lie outside the range. A reaction may come first.", "150 °C": {"r²SCAN+rVV10": -39, "range_over_the_functionals": [-39, -14]}, "300 °C": {"r²SCAN+rVV10": -24, "range_over_the_functionals": [-24, -6]}}, "in_r²SCAN+rVV10": {"geometry": {"about": "A bond here is a distance within 0.4 Å of the sum of two covalent radii, or 0.3 Å with H.", "binding": "Its W is bonded to 3 Rh of the surface; 2 of its Cl are each bonded to 1 Rh of the surface; 2 of its Cl are each bonded to 2 Rh of the surface.", "bonds_to_the_surface": {"adsorbate W (which had bonds to 5 Cl) to surface Rh": {"ang": [2.44, 2.78, 2.78], "bond_index_ICOBI": [0.8, 0.38, 0.38]}, "adsorbate Cl (which had bonds to 1 W) to surface Rh": {"ang": [2.37, 2.37, 2.43, 2.43, 2.6, 2.61], "bond_index_ICOBI": [0.3, 0.3, 0.26, 0.26, 0.18, 0.18]}}, "height_of_its_lowest_Cl_over_the_outermost_Rh_ang": 2.1, "its_most_changed_bonds_free_and_adsorbed_ang": {"W–Cl": [[2.234, 2.546], [2.309, 2.546], [2.225, 2.387], [2.237, 2.332]]}, "largest_move_in_the_slab_but_for_H_ang": {"Rh": 0.18}, "shortest_distance_to_its_periodic_images_ang": 6.14}, "parts_of_the_energy_eV": {"straining_the_slab": 0.35, "straining_the_adsorbate": 2.45, "between_its_periodic_images_without_the_slab": -0.01, "joining_the_two_in_those_shapes": -7.38}, "rVV10's_term_within_the_whole_eV": -0.99, "bader_charges_e": {"net_on_the_adsorbate's_atoms": -0.6, "at_its_closest_bonds_before_and_after": {"adsorbate W (which had bonds to 5 Cl)": [2.25, 1.79], "adsorbate Cl (which had bonds to 1 W)": [-0.49, -0.46], "surface Rh": [-0.05, -0.12]}}, "dipole_of_the_free_adsorbate_debye": 0.58, "work_function_clean_and_covered_eV": [5.22, 5.62], "d_band_centre_of_the_clean_site_from_the_fermi_level_eV": {"Rh": -1.91}, "moments_muB": {"free_adsorbate": 1.0, "clean_slab": 0.48, "slab_with_the_adsorbate": 2.98, "of_which_on_the_adsorbate_by_hirshfeld": 0.97, "largest_on_an_atom_of_the_slab": {"Rh": 0.53}}, "vibrations": {"about": "Harmonic and unscaled. The slab is fixed but for atoms bonded to the adsorbate (unless 6.5 or more times as heavy as their partner), so some modes are partly the slab's. The zero-point change is with all of it fixed. The adsorbed list has only modes with over 12% of their kinetic energy on the adsorbate, so it may lack the Rh–W stretching against the surface, in which mostly the slab's lighter atom moves. Modes against the surface are rough, and those under 100 cm⁻¹ aren't listed.", "free_per_cm": [420, 410, 390, 362, 335, 188, 169, 166, 143, 108], "adsorbed_per_cm": [344, 304, 299, 248, 245, 243, 236, 231, 202, 196, 184, 178, 171, 147, 143, 139, 130, 126, 125, 123, 121, 107, 105, 102], "change_of_zero_point_energy_on_adsorption_eV": 0.02}, "other_relaxed_structures": [{"binding": "Its W is bonded to 3 Rh of the surface; 3 of its Cl are each bonded to 1 Rh of the surface; 1 of its Cl is bonded to 2 Rh of the surface.", "closest_bonds": ["adsorbate W (which had bonds to 5 Cl) to surface Rh, 2.46 Å", "adsorbate W (which had bonds to 5 Cl) to surface Rh, 2.74 Å"], "energy_from_the_same_zero_eV": -4.52}, {"binding": "Its W is bonded to 3 Rh of the surface; 4 of its Cl are each bonded to 1 Rh of the surface.", "closest_bonds": ["adsorbate W (which had bonds to 5 Cl) to surface Rh, 2.48 Å", "adsorbate W (which had bonds to 5 Cl) to surface Rh, 2.72 Å"], "energy_from_the_same_zero_eV": -4.52}], "structure": {"about": "In Å, from the slab's nearest atom, with z along the outward normal.", "cell_ang": [[10.714, 0.0, 0.0], [-5.357, 9.279, 0.0], [0.0, 0.0, 27.0]], "adsorbate": ["W -1.87 -0.49 1.99", "Cl 0.40 0.17 2.33", "Cl -1.31 -2.78 2.33", "Cl -4.33 -1.16 1.95", "Cl -2.28 -0.25 4.28", "Cl -2.51 1.98 1.95"], "nearest_atoms_of_the_slab": ["Rh 0.00 0.00 0.00", "Rh -1.36 -2.35 0.00", "Rh -1.34 2.37 -0.14", "Rh -4.08 -2.37 -0.14", "Rh -2.70 -0.01 -0.25", "Rh -5.38 -0.02 -0.13", "Rh -4.04 2.32 -0.14", "Rh 2.66 -0.01 -0.18", "Rh -0.02 -4.65 -0.18", "Rh -2.69 -4.67 -0.18", "Rh 1.34 2.32 -0.18", "Rh -6.74 -2.34 -0.19", "Rh -2.70 4.66 -0.19", "Rh 1.34 -2.34 -0.18"]}}, "as_the_other_functionals_relaxed_it": {"rev-vdW-DF2": {"lattice_longer_by_percent": 0.6, "binding": "Its W is bonded to 3 Rh of the surface; 3 of its Cl are each bonded to 1 Rh of the surface; 1 of its Cl is bonded to 2 Rh of the surface.", "bond_from_its_W_to_Rh_ang": 2.46}, "vdW-DF2": {"lattice_longer_by_percent": 4.3, "binding": "Its W is bonded to 3 Rh of the surface; 4 of its Cl are each bonded to 1 Rh of the surface.", "bond_from_its_W_to_Rh_ang": 2.57}}, "orbital_levels_from_the_vacuum_eV": {"about": "An empty level within 1.2 eV of the vacuum is left out.", "r²SCAN+rVV10": {"free_adsorbate": {"highest_filled": -5.87, "lowest_empty": -5.34}}}, "runs_below": "They are those on the slab with its adsorbate, and any that ran out of memory. The references' had like inputs, and are left out with their warnings. The first steps were stopped after six on purpose, which the DFT code can call a failure.", "run_times": ["relaxations with a learned potential, and not DFT (70 atoms): 20 s on one shared H100.", "search for poses with the learned potential PET-MAD-S 1.6.0 and D3 (70 atoms): 799 s on 16 vCPUs (Intel Xeon).", "r²SCAN+rVV10 first steps from several poses in the DFT code, 4 runs (70 atoms): 1,629 to 3,327 s each on 8 vCPUs (AMD EPYC, Intel Xeon).", "r²SCAN+rVV10 relaxation, 4 runs (70 atoms): 529 to 802 s each on 8 vCPUs (AMD EPYC, Intel Xeon).", "run in the DFT code that needed more memory: 8,818 s on 8 vCPUs (AMD EPYC).", "r²SCAN+rVV10 forces at displaced structures, for vibrations, in the DFT code (70 atoms): 11,875 s on 16 vCPUs (Intel Xeon).", "r²SCAN+rVV10 single point, 4 runs (70 atoms): 412 to 1,828 s each on 16 vCPUs (AMD EPYC, Intel Xeon).", "rev-vdW-DF2 relaxation, 2 runs (70 atoms): 424 to 873 s each on 8 vCPUs (AMD EPYC, Intel Xeon).", "rev-vdW-DF2 single point, 2 runs (70 atoms): 91 to 106 s each on 8 vCPUs (AMD EPYC, Intel Xeon).", "vdW-DF2 relaxation, 2 runs (70 atoms): 907 to 1,196 s each on 8 vCPUs (AMD EPYC, Intel Xeon).", "vdW-DF2 single point (70 atoms): 357 s on 16 vCPUs (AMD EPYC).", "vdW-DF2 single point (70 atoms): 143 s on 8 vCPUs (AMD EPYC)."]}